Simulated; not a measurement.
{"material": "ZnO with Mg on 4.17% of the cation sites, stress-free", "series": ["Wurtzites with 2 Mg on cation sites, in a cell of 48 formula units, stress-free: the host changes", "ZnO with 2 X on cation sites, in a cell of 48 formula units, stress-free: the element X changes", "ZnO with n Mg on cation sites, in a cell of 48 formula units, stress-free: the number n changes"], "method": "Plane-wave PAW DFT in our DFT code, with static nuclei, in a neutral periodic cell of 48 formula units, Zn46Mg2O48. Structures were searched with the learned potential PET-MAD, which also proposed the steps, and relaxed on r²SCAN+rVV10's forces at the k-point (¼, ¼, ¼). Values in r²SCAN, PBEsol and LDA are each relaxed again in that functional, on its own lattice, and HSE06's are single points on the r²SCAN+rVV10 structures. Energies, gaps and charges are taken on four k-points that include Γ, after a search for lower electronic states, which also tries spin in the main method, and in the others if the gap is narrow. A gap is between the last filled and the first empty level there, a defect's included. The smooth cutoff is centred at 570 eV, or 510 eV in HSE06. The cell's size and c/a are free, and it keeps its hexagonal shape. The cations are in one fixed quasi-random arrangement. Coordinations are Hoppe's effective ones, with their weighted bond lengths. The dopants' and vacancies' sites aren't searched again in the reversed state, so it can differ in energy. Uniform reversal is a climbing elastic band on which the columns of atoms along c are held in step. The atoms are otherwise free. A barrier is its top over the starting state. That top wasn't tested for a second unstable direction, so a lower way may lie beside it. The polarisation is half the charge that a reversal moves along c, by Berry phases. Those phases, and the images' and the reversed state's energies, are at (¼, ¼, ¼). The steepest slope is the field along c at which the band's own path would run downhill throughout. Nothing is relaxed in a field, so it only estimates the intrinsic coercive field. Real films switch by nuclei and moving walls, at lower fields. The free path holds no atoms, and its barrier depends on the cell's size. It was searched with PET-MAD, on which its way between the saddles rests. The other methods have only the saddle that is highest in the main one.", "known_errors": ["The checks against measurements give mean differences, for r²SCAN+rVV10 unless another method is named. Our marks were set beforehand. A value's is in brackets, and changes between compositions or stresses have to be within 50% of their size, with 80% going the right way.", "The polarisation, against the remanent one of AlScN, AlBN, AlYN, AlGdN, GaScN and ZnMgO films: 7% off on 15 values (mark 10%); the changes are 37% off; 6 of 6 go the right way. This met our marks.", "The steepest slope of a uniform reversal's energy against its polarisation, in stress-free cells, against alloy films' coercive fields: 4.0 times as large on 9 values (mark 50%). This missed our marks. In clamped AlScN it's 6 times. Films switch by nuclei and moving walls.", "That slope's relative changes, against those of coercive fields: the changes are 39% off; 12 of 14 go the right way. This met our marks.", "Barriers have no measured values. Other dopants weren't checked, nor the effects of vacancies.", "VASP's r²SCAN+rVV10 differs by 1% on 6 barriers (of 228 meV per formula unit on average).", "In undoped crystals, on 24 barriers (of 409 meV per formula unit on average), the differences from the RPA are 3% for r²SCAN+rVV10, 4% for r²SCAN, 8% for PBEsol, 4% for LDA and 2% for HSE06.", "The free path is searched twice, the second time harder, and the lower sound one is kept. ", "Our DFT code warns that the Berry phases' mesh is coarse, but 2×2×4 k-points changed 7 polarisations by 0.2% at most.", "Another quasi-random arrangement of the dopants changed 12 uniform barriers by 4% on average, and 19 meV per formula unit at most."], "starting_state": {"r²SCAN+rVV10": {"a_A": 3.227, "c_A": 5.193, "c_over_a": 1.609, "mean_u": 0.3799, "least_and_most_buckling_of_a_column_A": [0.62, 0.63], "volume_per_cation_site_A3": 23.41, "by_element": {"Zn": {"coordination": 4.0, "bond_A": 1.967, "bader_charge_e": 1.29}, "Mg": {"coordination": 4.0, "bond_A": 1.957, "bader_charge_e": 1.74}, "O": {"coordination": 4.0, "bond_A": 1.967, "bader_charge_e": -1.31}}}, "gap_eV": {"r²SCAN+rVV10": 1.31, "HSE06": 2.66}}, "uniform_reversal": {"by the layered hexagonal structure": {"motion": "Each buckled layer flattens, and buckles the other way.", "barrier_meV_per_formula_unit": {"r²SCAN+rVV10": 99.9, "r²SCAN": 111.1, "PBEsol": 113.8, "LDA": 115.6, "HSE06": 123.7}, "polarisation_uC_per_cm2": {"r²SCAN+rVV10": 85.1, "r²SCAN": 84.6, "PBEsol": 85.3, "LDA": 87.9}, "steepest_slope_as_a_field_there_and_back_MV_per_cm": {"r²SCAN+rVV10": [17.3, 17.2], "r²SCAN": [18.5, 18.4], "PBEsol": [19.1, 18.3], "LDA": [19.5, 19.4]}, "reversed_state's_energy_meV_per_formula_unit": {"r²SCAN+rVV10": 0.0, "r²SCAN": 0.0, "PBEsol": 0.0, "LDA": 0.0}, "r²SCAN+rVV10": {"anions'_mean_travel_against_the_cations_A": 1.247, "effective_charge_of_an_anion_over_that_travel_e": -2.0, "images": {"charge_switched_uC_per_cm2": [0.0, 6.6, 14.6, 24.5, 38.2, 56.5, 82.0, 111.2, 131.2, 145.7, 155.8, 163.7, 170.3], "energy_meV_per_formula_unit": [0.0, 7.2, 25.6, 50.2, 76.5, 95.4, 100.3, 96.7, 77.9, 50.5, 25.8, 7.3, 0.0], "largest_force_left_eV_per_A": 0.03}}, "top": {"r²SCAN+rVV10": {"a_A": 3.415, "c_A": 4.434, "c_over_a": 1.298, "mean_u": 0.4962, "least_and_most_buckling_of_a_column_A": [0.02, 0.02], "volume_per_cation_site_A3": 22.39, "by_element": {"Zn": {"coordination": 4.4, "bond_A": 2.025, "bader_charge_e": 1.31}, "Mg": {"coordination": 4.7, "bond_A": 2.025, "bader_charge_e": 1.74}, "O": {"coordination": 4.4, "bond_A": 2.025, "bader_charge_e": -1.33}}}, "gap_eV": {"r²SCAN+rVV10": 1.49, "HSE06": 2.79}}}}, "lowest_free_path_found": {"search": "PET-MAD relaxed 10 paths, towards 1 reversed state. The one that was kept, by its r²SCAN+rVV10 top, began as the route by the layered hexagonal structure, taken by single columns. It has 19 high summits in PET-MAD, of which r²SCAN+rVV10 refined 2.", "barrier_meV_per_formula_unit": {"r²SCAN+rVV10": 64.0, "r²SCAN": 58.8, "PBEsol": 56.9, "LDA": 64.4, "HSE06": 52.4}, "r²SCAN+rVV10": {"barrier_eV_per_cell": 3.07, "barrier_over_the_lowest_uniform_one": 0.64, "columns_at_the_top": {"under a fifth of the way": 10, "on their way": 1, "over four fifths of the way": 13}}, "top": {"r²SCAN+rVV10": {"a_A": 3.251, "c_A": 5.223, "c_over_a": 1.607, "mean_u": 0.5168, "least_and_most_buckling_of_a_column_A": [-0.64, 0.64], "volume_per_cation_site_A3": 23.91, "by_element": {"Zn": {"coordination": 3.9, "bond_A": 1.964, "bader_charge_e": 1.29}, "Mg": {"coordination": 4.0, "bond_A": 1.953, "bader_charge_e": 1.74}, "O": {"coordination": 3.9, "bond_A": 1.963, "bader_charge_e": -1.31}}}, "gap_eV": {"r²SCAN+rVV10": 1.31, "HSE06": 2.67}}}, "changes": {"from": "ZnO, stress-free", "the barrier to uniform reversal by the layered hexagonal structure, in meV per formula unit": {"r²SCAN+rVV10": -7.7, "r²SCAN": -7.7, "PBEsol": -7.9, "LDA": -8.8, "HSE06": -7.5, "methods_agree_on_the_sign": "yes"}, "the barrier on the lowest free path found, in meV per formula unit": {"r²SCAN+rVV10": -2.9, "r²SCAN": -3.1, "PBEsol": -2.9, "LDA": -2.8, "HSE06": -3.3, "methods_agree_on_the_sign": "yes"}, "the polarisation that reverses by the layered hexagonal structure, in μC/cm²": {"r²SCAN+rVV10": -0.3, "r²SCAN": -0.3, "PBEsol": -0.3, "LDA": -0.4, "methods_agree_on_the_sign": "too close to tell"}}, "r²SCAN+rVV10_structure_at_the_top_by_the_layered_hexagonal_structure": {"cell_A": [[10.245, 0.0, 0.0], [0.0, 11.83, 0.0], [0.0, 0.0, 8.868]], "fractional_positions": {"Zn": "0.0002 0.0002 0.9707; 0.1667 0.2501 0.9709; 0.0003 0.1668 0.2210; 0.1667 0.4172 0.2208; 0.0001 0.9996 0.4711; 0.1672 0.2506 0.4710; 0.0001 0.1667 0.7209; 0.1667 0.4169 0.7210; 0.9999 0.4999 0.9710; 0.1667 0.7501 0.9706; 0.9999 0.6670 0.2209; 0.1663 0.9165 0.2216; 0.9997 0.4999 0.4709; 0.1660 0.7503 0.4713; 0.9998 0.6665 0.7209; 0.1667 0.9168 0.7204; 0.3333 0.0001 0.9717; 0.5000 0.2498 0.9708; 0.3332 0.1672 0.2216; 0.5005 0.4164 0.2209; 0.4995 0.2503 0.4711; 0.3333 0.1668 0.7203; 0.5000 0.4169 0.7209; 0.3334 0.5002 0.9710; 0.4996 0.7503 0.9715; 0.3334 0.6673 0.2211; 0.4998 0.9162 0.2216; 0.3334 0.5004 0.4708; 0.5006 0.7502 0.4704; 0.3334 0.6668 0.7208; 0.5000 0.9166 0.7202; 0.6666 0.9999 0.9709; 0.8333 0.2498 0.9709; 0.6666 0.1663 0.2209; 0.8328 0.4161 0.2210; 0.6666 0.9994 0.4710; 0.8333 0.2494 0.4710; 0.6666 0.1665 0.7209; 0.8333 0.4165 0.7208; 0.6667 0.4995 0.9716; 0.8338 0.7501 0.9716; 0.8340 0.9164 0.2208; 0.6668 0.4999 0.4703; 0.8333 0.7500 0.4703; 0.6667 0.6665 0.7218; 0.8333 0.9165 0.7210", "Mg": "0.3333 0.0001 0.4702; 0.6667 0.6665 0.2200", "O": "0.0001 0.0002 0.2181; 0.1667 0.2504 0.2182; 0.0005 0.1665 0.4692; 0.1666 0.4171 0.4686; 0.0001 0.9999 0.7199; 0.1668 0.2503 0.7199; 0.0000 0.1668 0.9688; 0.1668 0.4169 0.9694; 0.9994 0.5001 0.2189; 0.1666 0.7499 0.2182; 0.9999 0.6665 0.4699; 0.1660 0.9164 0.4687; 0.0000 0.4998 0.7191; 0.1666 0.7502 0.7198; 0.0000 0.6667 0.9681; 0.1679 0.9173 0.9693; 0.3333 0.0002 0.2273; 0.5000 0.2499 0.2182; 0.3332 0.1674 0.4691; 0.5001 0.4168 0.4698; 0.3333 0.0000 0.7108; 0.5001 0.2500 0.7198; 0.3332 0.1655 0.9690; 0.4998 0.4166 0.9682; 0.3338 0.5004 0.2194; 0.4995 0.7503 0.2182; 0.3333 0.6673 0.4700; 0.5005 0.9163 0.4697; 0.3333 0.5001 0.7186; 0.5014 0.7494 0.7199; 0.3333 0.6667 0.9681; 0.4987 0.9174 0.9682; 0.6668 0.9994 0.2181; 0.8334 0.2496 0.2194; 0.6661 0.1663 0.4687; 0.8332 0.4163 0.4698; 0.6667 0.9999 0.7199; 0.8331 0.2498 0.7186; 0.6667 0.1666 0.9693; 0.8333 0.4164 0.9682; 0.6668 0.4992 0.2188; 0.8340 0.7503 0.2192; 0.6667 0.6664 0.4608; 0.8334 0.9167 0.4698; 0.6667 0.5011 0.7192; 0.8321 0.7494 0.7188; 0.6667 0.6666 0.9772; 0.8335 0.9165 0.9682"}}, "run_times": ["one route's r²SCAN+rVV10 relaxations and elastic bands in our DFT code, with starts and steps from PET-MAD (96 atoms): 695 s on 4 vCPUs (AMD EPYC).", "a search for paths with PET-MAD, and its r²SCAN+rVV10 saddles in our DFT code (96 atoms): 1,607 s on 8 vCPUs (AMD EPYC).", "a search for paths with PET-MAD, and its r²SCAN+rVV10 saddles in our DFT code (96 atoms): 2,241 s on 16 vCPUs (AMD EPYC).", "r²SCAN+rVV10 single points in our DFT code, with a search for lower electronic states and Bader charges (96 atoms): 228 s on 16 vCPUs (AMD EPYC).", "the phases, bands and saddle relaxed again in r²SCAN, in our DFT code, with steps from PET-MAD (96 atoms): 399 s on 8 vCPUs (AMD EPYC).", "r²SCAN single points in our DFT code, with a search for lower electronic states (96 atoms): 86 s on 16 vCPUs (AMD EPYC).", "the phases, bands and saddle relaxed again in PBEsol, in our DFT code, with steps from PET-MAD (96 atoms): 230 s on 8 vCPUs (AMD EPYC).", "PBEsol single points in our DFT code, with a search for lower electronic states (96 atoms): 85 s on 16 vCPUs (AMD EPYC).", "the phases, bands and saddle relaxed again in LDA, in our DFT code, with steps from PET-MAD (96 atoms): 448 s on 8 vCPUs (AMD EPYC).", "LDA single points in our DFT code, with a search for lower electronic states (96 atoms): 61 s on 16 vCPUs (AMD EPYC).", "HSE06 single points in our DFT code, with a search for lower electronic states (96 atoms): 41 s on one H200.", "r²SCAN+rVV10 single points in our DFT code, with a search for lower electronic states and Berry phases (96 atoms): 201 s on 8 vCPUs (AMD EPYC).", "r²SCAN single points in our DFT code, with a search for lower electronic states and Berry phases (96 atoms): 138 s on 16 vCPUs (Intel Xeon).", "PBEsol single points in our DFT code, with a search for lower electronic states and Berry phases (96 atoms): 106 s on 16 vCPUs (AMD EPYC).", "LDA single points in our DFT code, with a search for lower electronic states and Berry phases (96 atoms): 96 s on 16 vCPUs (AMD EPYC)."]}